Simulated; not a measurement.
{"formula": "SrLa2RhO6", "space_group": "P2_1/c", "property": "electric field gradients and quadrupole couplings", "method": {"name": "r²SCAN", "program": "dft", "known_error": "In our tests on 74 crystals, none a known magnet or with a U, 83 quadrupole couplings lay typically 10% from the measured ones, but small ones can be far off, and in four salts with nearly degenerate d orbitals Fe's Mössbauer splittings were mostly 1.6 to 3 times too large."}, "notes": ["The gradients are for atoms at rest. Vzz is the tensor's principal value of largest size. A coupling is the size of eQVzz/h, for the isotope's tabulated quadrupole moment Q (Stone, IAEA, INDC(NDS)-0833, 2021). A site's number counts its element's sites in the structure's order.", "The gradients are those of the magnetic state, whose order, uneven filling of the orbitals or slight distortion can give a site a gradient or an asymmetry that the structure's symmetry forbids. Where it makes a site's atoms differ, the largest is given. An NQR line leaves out the hyperfine field of that order, which would split it.", "The remaining notes are on the crystal's structure and ground state.", "r²SCAN can choose the wrong magnetic order, or give one to a crystal that really has none."], "caution": "Some of these results are doubtful; see the notes after them.", "values": {"sites": {"Sr": {"Vzz_1e21_V_per_m2": 3.51, "asymmetry": 0.78, "isotope": "87Sr", "quadrupole_coupling_size_MHz": 25.9, "highest_NQR_line_MHz": 4.09}, "La": {"Vzz_1e21_V_per_m2": -15.1, "asymmetry": 0.67, "Vzz_axis": "towards a neighbouring O", "isotope": "139La", "quadrupole_coupling_size_MHz": 75.0, "highest_NQR_line_MHz": 15.3}, "Rh": {"Vzz_1e21_V_per_m2": -17.5, "asymmetry": 0.26}, "O1": {"Vzz_1e21_V_per_m2": 7.53, "asymmetry": 0.54, "isotope": "17O", "quadrupole_coupling_size_MHz": 4.66, "highest_NQR_line_MHz": 1.33}, "O2": {"Vzz_1e21_V_per_m2": -6.66, "asymmetry": 0.96, "isotope": "17O", "quadrupole_coupling_size_MHz": 4.12, "highest_NQR_line_MHz": 1.1}, "O3": {"Vzz_1e21_V_per_m2": 8.15, "asymmetry": 0.49, "isotope": "17O", "quadrupole_coupling_size_MHz": 5.05, "highest_NQR_line_MHz": 1.45}}}, "structure": {"cell": {"a": 5.722, "b": 6.114, "c": 9.998, "beta": 124.02}, "sites": [["Sr", "2a", 0, 0, 0], ["La", "4e", 0.2681, 0.0587, 0.7464], ["Rh", "2d", 0.5, 0, 0.5], ["O", "4e", 0.154, 0.0631, 0.2808], ["O", "4e", 0.2718, 0.6755, 0.0536], ["O", "4e", 0.4111, 0.2208, 0.0805]], "relaxed_in": "r²SCAN", "starting_structure": "a calculated one from the Alexandria database"}, "ground_state": {"method": "r²SCAN", "program": "dft", "energy_above_hull_meV_per_atom": 68, "magnetic_order": "ferromagnetic"}, "notes_on_the_results": {"notes": ["Where the asymmetry is near 1, Vzz's sign and axis say little.", "The remaining notes are on the crystal's structure and ground state.", "Without a U, the gap in r²SCAN of a compound with moments on an open d shell can be several times too narrow.", "The ground state leaves out spin–orbit coupling, which is strong on Rh, and can change or remove the moments, and with them the order and any gap."]}, "run_times": {"this_property": ["r²SCAN single point with electric field gradients (20 atoms, 144 k-points, spin-polarised): 39 s on 16 vCPUs (AMD EPYC)."]}}